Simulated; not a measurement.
{"formula": "Cu2CdGeS4", "space_group": "Pmn2_1", "property": "relaxed structure and ground state", "method": {"name": "r²SCAN+rVV10", "program": "dft", "in_general": "The crystal is relaxed with density functional theory in a plane-wave PAW code, using r²SCAN+rVV10, with spin. That is r²SCAN, a meta-GGA functional, with the nonlocal rVV10 term for dispersion forces. DFT starts from a learned potential's guess (PET-MAD or PET-OMat) where that lies near the starting structure, and from the starting structure too where the guess goes far. A few collinear magnetic orders are tried wherever a moment survives, and the relaxation keeps the starting symmetry unless such an order lowers it. All this is at 0 K, for perfectly ordered crystals, without zero-point energy, spin–orbit coupling or a Hubbard U."}, "structure": {"cell": {"a": 7.665, "b": 6.502, "c": 6.271}, "sites": [["Cu", "4b", 0.2491, 0.1725, 0], ["Cd", "2a", 0, 0.3423, 0.4981], ["Ge", "2a", 0, 0.6776, 0.9953], ["S", "2a", 0, 0.3443, 0.9023], ["S", "2a", 0, 0.7052, 0.3522], ["S", "4b", 0.2308, 0.8453, 0.8621]], "relaxed_in": "r²SCAN+rVV10", "starting_structure": "a measured one from the Crystallography Open Database", "before_relaxation": {"space_group": "Pmn2_1", "cell": {"a": 7.692, "b": 6.555, "c": 6.299}, "sites": [["Cu", "4b", 0.248, 0.176, 0], ["Cd", "2a", 0, 0.348, 0.495], ["Ge", "2a", 0, 0.679, 0.99], ["S", "2a", 0, 0.351, 0.894], ["S", "2a", 0, 0.699, 0.338], ["S", "4b", 0.226, 0.844, 0.859]]}}, "values": {"volume_Å3_per_atom": 19.53, "density_g_per_cm3": 4.68, "formation_energy_eV_per_atom": -0.519, "cohesive_energy_eV_per_atom": 3.76, "band_gap_eV": 0.83, "least_direct_gap_eV": 0.83, "magnetic_order": "none"}, "measured": ["Measured at an unlisted temperature: a = 7.692 Å, b = 6.555 Å and c = 6.299 Å (Parthé et al., Acta Crystallographica B 25, 1164, 1969; COD 2107119). The relaxed volume is 1.6% smaller. In the measured cell, the relaxed fractional coordinates put every atom within 0.08 Å of its measured place."], "notes_on_the_results": {"notes": ["Relaxed Cu₂CdGeS₄: space group Pmn2_1, 16 atoms in the primitive cell, 19.53 Å³ per atom, 4.68 g/cm³", "Neighbours: Cu has 4 S (2 at 2.28 and 2 at 2.30 Å) [CuS₄ tetrahedron, angles 103 to 115°]. Cd has 4 S (2 at 2.53 and 2 at 2.54 Å) [CdS₄ tetrahedron]. Ge has 4 S (3 at 2.24 and 1 at 2.25 Å) [GeS₄ tetrahedron, angles 104 to 112°]. S1 has 1 Ge at 2.24 Å, 2 Cu at 2.30 Å and 1 Cd at 2.53 Å. S2 has 1 Ge at 2.25 Å, 2 Cu at 2.28 Å and 1 Cd at 2.53 Å. S3 has 1 Ge at 2.24 Å, 2 Cu at 2.28 and 2.30 Å and 1 Cd at 2.54 Å. The shortest Cu–Cd distance is 3.70 Å, Cu–Ge 3.74 Å, Cd–Ge 3.80 Å and Cu–Cu 3.82 Å.", "Formation energy: −0.519 eV per atom, from fcc Cu (space group Fm-3m), hcp Cd (space group P6_3/mmc), Ge (space group Fd-3m) and orthorhombic S₈ (space group Fddd).", "Magnetism: no moments survive from a start with parallel spins.", "Band gap (r²SCAN+rVV10): 0.83 eV, direct, at Γ."]}, "run_times": {"this_calculation": ["r²SCAN+rVV10 single point, 2 runs (16 atoms): 17 s (36 k-points, spin-polarised) and 31 s (120 k-points) on 4 vCPUs (AMD EPYC).", "r²SCAN+rVV10 single point (16 atoms, 128 k-points): 16 s on 16 vCPUs (Intel Xeon).", "r²SCAN+rVV10 relaxation (16 atoms, 72 k-points, 5 steps): 10 s on 16 vCPUs (AMD EPYC).", "r²SCAN+rVV10 single point with band energies (16 atoms, 72 k-points, bands at 95 k-points): 90 s on 16 vCPUs (Intel Xeon).", "r²SCAN+rVV10 single point with band energies (16 atoms, 72 k-points, bands at 4 k-points): 24 s on 4 vCPUs (AMD EPYC).", "Together these used 36 vCPU-minutes."]}}